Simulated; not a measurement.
{"formula": "Ni2ScSnO6", "space_group": "R3", "property": "magnetocrystalline anisotropy and orbital moments", "method": {"name": "r²SCAN with spin–orbit coupling, by second variation with a local stand-in for r²SCAN's exchange–correlation kernel in the spins' response", "program": "dft", "known_error": "On 20 ferromagnetic metals in our tests, given their measured structures and orders, it had the measured easy direction for 15 and the anisotropy constant within a factor of two for 10, but another order can reverse its sign."}, "notes": ["These values belong to the calculated collinear order, which may well not be the real one, and another order would have others.", "The finest k-mesh has 2,744 points, with 70 empty bands and a smearing of 0.1 eV.", "An element's sites are numbered as they come in the structure.", "The remaining notes are on the crystal's structure and ground state.", "r²SCAN+U can choose the wrong magnetic order, or give one to a crystal that really has none."], "caution": "The crystal's structure or ground state is in some doubt; see the notes after the results.", "values": {"anisotropy_constant_MJ_per_m3": null}, "structure": {"cell": {"a": 5.157, "c": 13.945}, "sites": [["Ni", "3a", 0, 0, 0], ["Ni", "3a", 0, 0, 0.4976], ["Sc", "3a", 0, 0, 0.2041], ["Sn", "3a", 0, 0, 0.7002], ["O", "9b", 0.0111, 0.3079, 0.0947], ["O", "9b", 0.0201, 0.7104, 0.5967]], "relaxed_in": "r²SCAN+U (U = 2.4 eV on Ni)", "starting_structure": "a calculated one from the Alexandria database"}, "ground_state": {"method": "r²SCAN+U", "program": "dft", "energy_above_hull_meV_per_atom": 59, "magnetic_order": "ferromagnetic", "kind_of_order_is_decided_in_this_method": false}, "notes_on_the_results": {"notes": ["None of the figures below is given as a value, since it is an oxide or a halide that comes out as a metal, which is often false and then spoils the anisotropy.", "Spin–orbit coupling is added to the collinear state by second variation. In r²SCAN the spin moments within atomic spheres are Ni1 1.27, Ni2 1.37, O1 0.04, O2 0.04 μB. This calculation leaves out the U, so its moments and gap differ from the ground state's. The net spin moment gives μ₀M = 0.33 T.", "The spins come out lying in the plane at right angles to c. Along c they cost 0.62 meV per magnetic atom more, so K = −1.85 MJ/m³, to within about 0.06 from the k-points and their smearing.", "Orbital moments within atomic spheres, in second variation, with the spins along c and then along a, and positive where parallel to the atom's spin: Ni1 0.050 and 0.053; Ni2 0.058 and 0.059 μB.", "The remaining notes are on the crystal's structure and ground state.", "The magnetic order is undecided, since the lowest states are too close to rank with confidence.", "The gap depends on the order: in r²SCAN+U and on the same k-points, another state, with opposed spins and no net moment, has a gap of 0.53 eV.", "The Ni ions lie on a symmetry axis and, by a rough count from the net moment, may have their d level partly filled, and no run started from a Jahn–Teller distortion that alternates from ion to ion. So r²SCAN+U could have missed a gap that needs such a distortion, or an order of the orbitals or charges.", "The crystal comes out as a metal with its U, which suits insulators: a U favours moments, and an order of charges or orbitals that would open a gap can be missed."]}, "run_times": {"this_property": ["r²SCAN single point with force-theorem magnetic anisotropy, 2 runs (10 atoms, 7×7×7 k-mesh, spin-polarised): 28 s and 82 s (14×14×14 k-mesh for the non-self-consistent bands) on 16 vCPUs (AMD EPYC).", "pymatgen, Ewald sums of magnetic dipoles: 1 s on 4 vCPUs (AMD EPYC).", "Together these used 29 vCPU-minutes."]}}